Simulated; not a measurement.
{"formula": "Ba2SrPd4Sn3", "space_group": "P-4m2", "property": "optical response and colour of a metal", "method": {"name": "r²SCAN", "program": "dft", "known_error": "In our tests on 21 metals, its reflectance near 633 nm missed the measured one by 4 percentage points in the median, but by 19 to 28 in copper, TiN and AuAl₂, and in an earlier test by 38 in VN."}, "notes": ["The spectrum is that of independent particles, without local fields or spin–orbit coupling. The free electrons' damping isn't calculated, but taken as 0.1 eV. The transitions between bands are smeared by 0.1 eV, and their lifetimes, which would smooth peaks and dips, are left out.", "A reflectance is a flat surface's at normal incidence, and the colour is that of its mirror reflection in daylight. They and ε are means over polarisations. The film is free-standing and has that mean ε, and the sunlight is AM1.5G. The sphere is far smaller than the wavelength, and a value for a range is a mean over photon energy. The dip is the lowest clear local minimum from 390 to 750 nm, and its place is only rough.", "The lowest plasmon is taken as the first energy at which ε₁ rises through zero with an ε₂ under 2, or under 5 if that zero is sharp. The strongest peak of energy loss can lie far higher. Over 8 eV ε₁ often grazes zero, so the plasmon can be many eV wide, and another zero could have counted. Its energy hasn't been tested against measurement."], "values": {"unscreened_plasma_energy_of_free_electrons_eV": 2.92, "least_unscreened_plasma_energy_over_polarisations_eV": 1.83, "polarisation_of_plasmon_and_onset": "across c", "lowest_plasmon_eV": 11.16, "interband_onset_eV": null, "reflectance_percent": {"450 nm": 40, "550 nm": 40, "633 nm": 54, "650 nm": 54}, "permittivity_at_633_nm": {"ε1": -4.1, "ε2": 9.6}, "dip_in_reflectance": {"wavelength_nm": 520, "reflectance_percent": 33}, "interband_ε2": {"0.5 eV": 74, "0.75 eV": 36, "1 eV": 25, "1.25 eV": 20, "1.5 eV": 17, "2 eV": 8.8, "3 eV": 9.0, "5 eV": 5.3}, "plasmonic_quality_−ε1/ε2_at_633_nm": 0.43, "colour_CIELAB": {"L*": 71, "a*": 13, "b*": 3, "C*": 13}, "sunlight_absorbed_by_an_opaque_piece_percent": 47, "daylight_through_a_10_nm_film_percent": 48, "width_of_hyperbolic_range_eV": 0.0, "absorption_of_a_small_sphere_in_water_um2_per_um3": {"400 to 700 nm": 24, "700 to 1350 nm": 8.4}, "mean_interband_ε2_from_800_to_2500_nm": 31}, "structure": {"cell": {"a": 4.809, "c": 11.219}, "sites": [["Ba", "2g", 0, 0.5, 0.2685], ["Sr", "1a", 0, 0, 0], ["Pd", "1c", 0.5, 0.5, 0.5], ["Pd", "1d", 0, 0, 0.5], ["Pd", "2g", 0, 0.5, 0.851], ["Sn", "1b", 0.5, 0.5, 0], ["Sn", "2g", 0, 0.5, 0.6114]], "relaxed_in": "r²SCAN", "starting_structure": "a calculated one from the Alexandria database"}, "ground_state": {"method": "r²SCAN", "program": "dft", "energy_above_hull_meV_per_atom": 62, "magnetic_order": "none"}, "notes_on_the_results": {"notes": ["The free electrons' plasma energy is 2.92 eV (3.3 across c and 1.8 along c). The plasmon is given for light polarised across c, where the crystal conducts best. That polarisation's ε₁ first rises through zero at 2.08 eV, but with an ε₂ of 9.3 that is too damped to count as a plasmon. The lowest zero that is sharp, or has little loss, is the plasmon at 11.16 eV.", "Up to 8 eV, the mean ε₂ of the transitions between bands has a local peak of 9.7 at 2.7 eV. For light polarised across c, the ε₂ of the transitions between bands is already over 1 at 0.3 eV, the lowest energy that is looked at, so no onset is given. A clear window, in which it stays under 1 just above the plasmon, is looked for only where the plasmon lies under 5 eV.", "At 633 nm, by axis, ε is −1.1 + 10i across c and −10 + 8.2i along c. Depending on the polarisation, it reflects 45% across c and 71% along c, a contrast of 26 points.", "Between 0.5 and 5 eV, a small sphere of it in water absorbs with its most prominent peak at 2.23 eV, where its cross-section for each volume is 32 μm² per μm³ and ε is −2.9 + 4.7i for the polarisation that absorbs most. By 5 eV that cross-section has risen further, to 80. The sphere's plasmon needs ε₁ near −3.5 and a small ε₂.", "From 4.06 eV to 4.70 eV, ε₁ is negative for one polarisation and positive for another, and that is the widest of several such stretches. But to count as hyperbolic it has to be larger in size than ε₂ in both, and no such range is 0.05 eV wide. Within that stretch it comes nearest at 4.33 eV, where ε is 0.66 + 7.1i across c and −0.64 + 7.1i along c."]}, "run_times": {"this_property": ["r²SCAN single point with independent-particle optics (10 atoms, 256 k-points, 128-point k-mesh for the optics, 182 bands, k·p interpolation between the k-points): 2.0 min on 4 vCPUs (AMD EPYC)."]}}